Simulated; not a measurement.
{"formula": "CaRu3O12", "space_group": "R3c", "property": "lattice thermal conductivity", "of": {"temperature_K": 600}, "method": {"name": "the phonons' Boltzmann equation by relaxation times, with three-phonon and isotope scattering but none by electrons or spins, and wave-like tunnelling between branches, on forces from r²SCAN", "program": "The DFT code and phono3py 4.13, with our own scripts for the force constants", "known_error": "In our tests near 300 K, some in PBEsol, crystals that were too anharmonic for this method or had imaginary modes came out at 0.3 to 4 times the measured value."}, "notes": ["The crystal is taken as perfectly ordered, and any mixing of its elements on one kind of site, as in a solid solution, would usually lower the conductivity, and greatly if their masses differ widely.", "An element's sites are numbered in the order in which the structure lists them.", "The supercells' electrons are smeared by 0.2 eV, which weakens any anomaly that comes from the Fermi surface.", "Wavevectors q are in the reciprocal axes of the conventional cell.", "The remaining notes are on the crystal's structure and ground state.", "Without a U, r²SCAN can turn an insulating oxide or halide with moments into a metal.", "r²SCAN can give a metal moments that are too large, or that the real one lacks, and can choose the wrong order."], "caution": "Some of these results are doubtful; see the notes after them.", "structure": {"cell": {"a": 9.501, "c": 22.873}, "sites": [["Ca", "6a", 0, 0, 0], ["Ru", "18b", 0.0457, 0.3056, 0.3717], ["O", "18b", 0.0398, 0.2067, 0.4357], ["O", "18b", 0.1322, 0.4279, 0.7101], ["O", "18b", 0.161, 0.4873, 0.9824], ["O", "18b", 0.2073, 0.1084, 0.6907]], "relaxed_in": "r²SCAN", "starting_structure": "a calculated one from the Alexandria database"}, "values": {"conductivity_W_per_m_K": null}, "ground_state": {"method": "r²SCAN", "program": "dft", "energy_above_hull_meV_per_atom": 134, "magnetic_order": "ferromagnetic"}, "notes_on_the_results": {"notes": ["The conductivity isn't settled, since the fitted force constants give imaginary phonons, among them one of 31i cm⁻¹ at q = (1/3, 1/3, 0) (in the Brillouin zone of R3c), with 60% of its kinetic energy on O (26% on O3 and 17% on O1) and 37% on Ru, so the crystal may be unstable at 0 K in this method, though the error from the fit or the k-points can be as large in a soft mode.", "With the imaginary modes simply left out, phono3py gives 1.0 W/(m K) at 600 K, as a mean over directions, with principal values from 1.0 to 1.1. That is by relaxation times and tunnelling, and without four-phonon scattering. It may be far off, and counts as no value. In our test in DFT, five real crystals with modes of up to 110i cm⁻¹ came out at 0.3 to 1.9 times their measured conductivities.", "The forces are those of the ferromagnetic state that was calculated, at 0 K. Heat that the spins carry is left out, and so is their scattering of phonons. That scattering would lower the lattice's part, above all where the spins are disordered. In r²SCAN the crystal has no gap, or one of under 0.1 eV. Heat that electrons carry, which is most of a good metal's, is left out, and so is their scattering of phonons. In our test, InAs, InSb and black phosphorus, whose calculated gaps are under 0.1 eV, came within 13% of their measured conductivities. Cu, TiC and θ-TaN came within 15% of the lattice's part in published calculations that have that scattering, but W was 4 times as high. Al was about 2 to 3.5 times as high as published even without it. TiN, HfN, TaC and NbC, which were checked for their high values, were 4 to 9 times as high as published lattice parts.", "Its harmonic spectrum, by frozen waves, leaves it unsettled whether any mode is imaginary. The lowest came out at 27i cm⁻¹ at q = (1/3, 1/3, 0).", "The remaining notes are on the crystal's structure and ground state.", "The ground state's Fermi level lies about 0.3 eV above a gap of about 2.4 eV, with 4 electrons between them for every 32 atoms."]}, "run_times": {"this_property": ["Drawing of randomly displaced supercells: 3 s on 4 vCPUs (AMD EPYC).", "r²SCAN single point, 24 runs (spin-polarised): from 1.9 min (96 atoms, 12 k-points) to 6.0 min (96 atoms, 32 k-points) on 16 vCPUs, summing to 78 min.", "r²SCAN single point, 2 runs (160 atoms, 24 k-points, spin-polarised): 6.3 to 6.7 min each on 32 vCPUs (AMD EPYC).", "r²SCAN single point, 26 runs (spin-polarised): from 2.1 min (96 atoms, 12 k-points) to 6.1 min (160 atoms, 12 k-points) on 16 vCPUs (AMD EPYC), summing to 1.8 h.", "phono3py, harmonic phonons, after a fit of force constants to given forces (32 atoms, 225 q-points): 3.0 min on 16 vCPUs (AMD EPYC).", "phono3py, phonon Boltzmann transport by relaxation times with three-phonon scattering, after a fit of force constants to given forces (32 atoms, 225 q-points): 5.3 min on 16 vCPUs (AMD EPYC).", "Together these used 58 vCPU-hours."]}}